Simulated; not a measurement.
{"property": "hyperfine couplings of a paramagnetic defect, as ESR and ENDOR would see them", "host": "cubic BN", "formula": "BN", "defect": "Mn on a site of B", "symbol": "Mn_B", "charge": 0, "spin_S": "2", "method": "Every coupling is calculated by DFT, and not measured, in the plane-wave PAW program VASP 6.6.1 (a patched build), with the tensors as in Szász, Hornos, Marsman and Gali (Phys. Rev. B 88, 075202). Each is under its method's name: the screened hybrid HSE06; DD-PBE0, an unscreened hybrid with a share of 1/ε∞ = 0.224 of exact exchange (with ε∞ from r²SCAN in our DFT code); the meta-GGA r²SCAN; or the GGA PBEsol. With less exact exchange a trapped carrier tends to spread further. The cell has 216 sites, on r²SCAN's lattice from our DFT code, with the Γ point alone, a cutoff of 400 eV and the PAW files B, Mn_pv and N. The starting structure and the spin came from an earlier search over sites, shapes and spins, in r²SCAN and HSE06 in our DFT code. HSE06 relaxed it at that spin, aiming at forces under 0.05 eV/Å. Each method was then made self-consistent at that one structure and spin, from HSE06's orbitals. The contact term includes VASP's perturbative term for the core's polarisation at B, Mn and N, which VASP finds with a GGA's potential in every method. No zero-field splitting is given, since this method can't give one for spins on heavier atoms or on separate anions. The calculation is scalar-relativistic, with no spin–orbit coupling, and so has no g shift and no orbital term. It has no vibrations either. Nuclear spins, moments and abundances are from EasySpin's table, after Stone (IAEA INDC(NDS)-0658 and 0650).", "lab_check": "For transition-metal guests' own nuclei, the method missed its check against 28 measured couplings: HSE06's median error in a coupling's size was 39%, with 8 within 30%. DD-PBE0's was 39%, r²SCAN's 51% and PBEsol's 48%. Even the 16 d³ and d⁵ ions of V to Fe, which have little orbital moment, were all too small in size in HSE06, by 30 to 57%. The 5 d⁷ and d⁸ ions of Co, Ni and Cu, whose orbital term is left out, were all too large, by 15 to 216%. For nuclei other than transition-metal guests' own, the method passed its check against 73 measured couplings of 45 centres: HSE06's median error in a coupling's size was 7%, with 65 within 30%. DD-PBE0's was 7%, r²SCAN's 10% and PBEsol's 19%. HSE06's median error in 16 measured quadrupole couplings' sizes was 8%, and 58 of 71 centres had the point group of their source's model. Signs weren't checked, and many of the measured values were read from abstracts or from others' tables. Another 8 measured centres have no finished calculation.", "known_error": "In tests in HSE06 on a few centres, the largest coupling of the atom with the most spin changed by up to 7% in a cell twice as large (5 centres, in SiC, AlN, Si₃N₄ and HfO₂), by up to 3% with a higher cutoff and finer grids (9 centres), and by under 1% when relaxed further (10). In the first two of those tests, weaker couplings changed by up to 11% and 6%. All of those were at the Γ point. For five more centres in smaller cells of InGaZnO₄, In₂O₃ and ZnO, three of them at a mean-value point, the higher cutoff and finer grids changed none by over 4%. In narrower gaps the spin reaches further, and the errors are larger: for Se⁺ in Si, in PBEsol, 512 sites on a mesh changed the nearest Si's coupling by about 20%, and a weaker one by over a factor of two. Each PAW file was tested on a few small radicals or free ions, against all-electron X2C in PySCF in the same functional, with the coupling's operator by our own code. Each isotope below has VASP's error in a for the worst test with s-like spin, and for the worst with pure p or d spin, whose a comes from polarisation alone, where there was such a test. Those errors are percentages of the all-electron HSE06 value, and a positive one lies on the side away from zero. With p or d spin, much of r²SCAN's and PBEsol's difference from HSE06 in a is this error in the core's treatment, so b and the atoms' spins compare the functionals more fairly. The field gradients weren't tested in that way. Quadrupole couplings of B, Zn, Ga, Ge and In may be somewhat off. Searching 47 defects again, with three times the random moves, found a state that was over 0.1 eV lower at 5 of their 154 stable charges (3%), all in oxides.", "definitions": "Couplings are for H = S·A·I, with the state's whole spin S, and include the sign of the isotope's magnetic moment. The isotropic part a is the contact term. The axial part b is half of the dipolar principal value of largest size, so an axial tensor has a + 2b along its axis and a − b across it. At g = 2, 28.0 MHz splits a line by 1 mT. Vzz is the electric field gradient's principal value of largest size, and η is |Vxx − Vyy|/|Vzz|. In the methods other than HSE06, b and Vzz are from the principal values whose axes lie nearest to HSE06's. An atom's spin is the net spin, in electrons, of all the space that is nearer to it than to any other atom, so a vacancy's is shared among its neighbours. The parts by angular momentum are those within its PAW sphere, which misses much of a diffuse orbital and can take in some of a neighbour's. Places are in Å from the defect's middle. They and the axes are in the Cartesian frame of the primitive cell below. A small v is a vacancy.", "notes": ["Another state, with S = 0, was relaxed too, and in HSE06 lies 0.08 eV above this one, which is too close to tell which is the ground state.", "Spin lies in the d shell of Mn. Except in high-spin d⁵ and octahedral d³, the missing orbital term can change its couplings by up to a factor of three, or even their sign."], "structure_in_HSE06": {"in_words": "One Mn lies on a 4-fold site of B, with 4 N at 1.81 to 1.82 Å.", "atoms_as_element_x_y_z_spin": ["Mn 0.00 0.00 0.00 3.52", "N -1.01 1.06 -1.06 0.05", "N 1.01 1.07 1.06 0.05", "N 1.01 -1.06 -1.07 0.05", "N -1.02 -1.06 1.06 0.05"]}, "spin_on_all_atoms_by_element": {"HSE06": {"B": 0.18, "Mn": 3.52, "N": 0.3}, "DD-PBE0": {"B": 0.19, "Mn": 3.49, "N": 0.32}, "r²SCAN": {"B": 0.21, "Mn": 3.42, "N": 0.38}, "PBEsol": {"B": 0.26, "Mn": 3.25, "N": 0.49}}, "isotopes": {"⁵⁵Mn": {"I": "5/2", "γ/2π_MHz/T": 10.529, "Q_barn": 0.33, "natural_abundance_percent": 100.0, "tests_on_radicals": {"with pure d spin": {"all_electron_a_in_HSE06_MHz": -291, "VASP's_error_percent": {"HSE06": -9, "r²SCAN": 13, "PBEsol": 0}}}}, "¹¹B": {"I": "3/2", "γ/2π_MHz/T": 13.663, "Q_barn": 0.04059, "natural_abundance_percent": 80.1, "tests_on_radicals": {"with s-like spin": {"all_electron_a_in_HSE06_MHz": 375, "VASP's_error_percent": {"HSE06": 1, "r²SCAN": 2, "PBEsol": 4}}, "with pure p spin": {"all_electron_a_in_HSE06_MHz": -22.0, "VASP's_error_percent": {"HSE06": 99, "r²SCAN": -81, "PBEsol": 5}}, "VASP's_error_in_b_in_HSE06_percent": 2}}, "¹⁴N": {"I": "1", "γ/2π_MHz/T": 3.078, "Q_barn": 0.02044, "natural_abundance_percent": 99.632, "tests_on_radicals": {"with s-like spin": {"all_electron_a_in_HSE06_MHz": 127, "VASP's_error_percent": {"HSE06": 2, "r²SCAN": 13, "PBEsol": 5}}, "with pure p spin": {"all_electron_a_in_HSE06_MHz": 26.2, "VASP's_error_percent": {"HSE06": 6, "r²SCAN": 67, "PBEsol": 22}}, "VASP's_error_in_b_in_HSE06_percent": 3}}}, "about_the_shells": "No symmetry was imposed on the runs. The approximate point group has those of the crystal's operations that keep the nearby atoms within 0.07 Å (0.2 Å in a flexible network, if its bonds match), and the main spins and their couplings within 15%, in HSE06 or on a mesh if one was run. Spins and tensors are averaged over it, since the supercell and its k-point often have less symmetry than the defect. Where they split like nuclei by more than that, the group found is too low. A shell is the nuclei of one element that lie about as far from the defect's middle and whose principal values match within about 5% of the largest, by symmetry or by chance. Its values are their mean, and its place, neighbours and axis are those of one of them. Only the defect's own atoms, those with the most spin and the most strongly coupled are given, and none that lies nearly as close to the defect's image in the next cell. The values are for one frozen structure, whose spin can be gathered on fewer atoms than ESR finds. A real centre that hops or tunnels between like distortions shows their average, and one on another of the host's sites may differ.", "approximate_point_group": "D2d", "shells": [{"nucleus": "⁵⁵Mn", "count": 1, "role": "the defect's own and the one with the most spin in HSE06", "place_Å": "0.00 0.00 0.00", "neighbours": "4 N at 1.81 to 1.82 Å", "spin_on_each_atom": {"HSE06": 3.517, "DD-PBE0": 3.493, "r²SCAN": 3.415, "PBEsol": 3.251}, "spin_in_its_sphere_in_HSE06": {"s": 0.022, "p": 0.11, "d": 3.35}, "isotropic_a_MHz": {"HSE06": -75.0, "DD-PBE0": -75.6, "r²SCAN": -50.3, "PBEsol": -63.4}, "core's_part_of_a_in_HSE06_MHz": -207, "axial_b_MHz": {"HSE06": 10.8, "DD-PBE0": 10.7, "r²SCAN": 9.09, "PBEsol": 7.28}, "principal_values_in_HSE06_MHz": [-85.8, -85.8, -53.3], "axis_of_b_in_HSE06": "1.00 0.00 0.00", "quadrupole_coupling_eQVzz/h_MHz": {"HSE06": 12.4, "DD-PBE0": 13.2, "r²SCAN": 17.5, "PBEsol": 24.3}, "η_in_HSE06": 0.0}, {"nucleus": "¹¹B", "count": 8, "place_Å": "-1.83 0.02 -1.85", "from_the_nearest_atom_with_the_most_spin_Å": 2.6, "neighbours": "4 N at 1.54 to 1.58 Å", "spin_on_each_atom": {"HSE06": 0.013, "DD-PBE0": 0.014, "r²SCAN": 0.015, "PBEsol": 0.018}, "spin_in_its_sphere_in_HSE06": {"s": 0.003, "p": 0.005}, "isotropic_a_MHz": {"HSE06": 3.49, "DD-PBE0": 3.52, "r²SCAN": 3.9, "PBEsol": 3.83}, "core's_part_of_a_in_HSE06_MHz": -0.13, "axial_b_MHz": {"HSE06": 1.37, "DD-PBE0": 1.37, "r²SCAN": 1.34, "PBEsol": 1.32}, "principal_values_in_HSE06_MHz": [6.24, 2.24, 2.0], "axis_of_b_in_HSE06": "0.71 0.08 0.70", "quadrupole_coupling_eQVzz/h_MHz": {"HSE06": -0.24, "DD-PBE0": -0.24, "r²SCAN": -0.25, "PBEsol": -0.23}, "η_in_HSE06": 0.97}, {"nucleus": "¹¹B", "count": 4, "place_Å": "0.01 -1.86 -1.86", "from_the_nearest_atom_with_the_most_spin_Å": 2.63, "neighbours": "4 N at 1.50 to 1.58 Å", "spin_on_each_atom": {"HSE06": 0.015, "DD-PBE0": 0.015, "r²SCAN": 0.016, "PBEsol": 0.02}, "spin_in_its_sphere_in_HSE06": {"s": 0.002, "p": 0.003}, "isotropic_a_MHz": {"HSE06": 2.4, "DD-PBE0": 2.43, "r²SCAN": 2.62, "PBEsol": 2.91}, "core's_part_of_a_in_HSE06_MHz": -0.05, "axial_b_MHz": {"HSE06": 1.26, "DD-PBE0": 1.25, "r²SCAN": 1.23, "PBEsol": 1.23}, "principal_values_in_HSE06_MHz": [4.92, 1.29, 1.0], "axis_of_b_in_HSE06": "0.08 0.70 0.70", "quadrupole_coupling_eQVzz/h_MHz": {"HSE06": 0.32, "DD-PBE0": 0.32, "r²SCAN": 0.33, "PBEsol": 0.29}, "η_in_HSE06": 0.56}, {"nucleus": "¹⁴N", "count": 4, "place_Å": "1.01 1.07 1.06", "from_the_nearest_atom_with_the_most_spin_Å": 1.81, "neighbours": "3 B at 1.50 to 1.54 Å and 1 Mn at 1.81 Å", "spin_on_each_atom": {"HSE06": 0.054, "DD-PBE0": 0.057, "r²SCAN": 0.069, "PBEsol": 0.088}, "spin_in_its_sphere_in_HSE06": {"p": 0.013}, "isotropic_a_MHz": {"HSE06": -0.54, "DD-PBE0": -0.52, "r²SCAN": 0.17, "PBEsol": -0.79}, "core's_part_of_a_in_HSE06_MHz": -0.4, "axial_b_MHz": {"HSE06": 0.78, "DD-PBE0": 0.79, "r²SCAN": 0.9, "PBEsol": 0.91}, "principal_values_in_HSE06_MHz": [-1.93, 1.02, -0.7], "axis_of_b_in_HSE06": "0.14 0.70 0.70", "quadrupole_coupling_eQVzz/h_MHz": {"HSE06": -1.68, "DD-PBE0": -1.67, "r²SCAN": -1.63, "PBEsol": -1.41}, "η_in_HSE06": 0.07}, {"nucleus": "¹⁴N", "count": 4, "place_Å": "0.90 -2.75 -2.75", "from_the_nearest_atom_with_the_most_spin_Å": 3.99, "neighbours": "4 B at 1.54 to 1.57 Å", "spin_on_each_atom": {"HSE06": 0.008, "DD-PBE0": 0.009, "r²SCAN": 0.01, "PBEsol": 0.011}, "spin_in_its_sphere_in_HSE06": {"s": 0.001, "p": 0.005}, "isotropic_a_MHz": {"HSE06": 1.05, "DD-PBE0": 1.08, "r²SCAN": 1.3, "PBEsol": 1.41}, "core's_part_of_a_in_HSE06_MHz": -0.09, "axial_b_MHz": {"HSE06": 0.19, "DD-PBE0": 0.19, "r²SCAN": 0.21, "PBEsol": 0.23}, "principal_values_in_HSE06_MHz": [1.44, 0.88, 0.85], "axis_of_b_in_HSE06": "-0.26 0.68 0.68", "quadrupole_coupling_eQVzz/h_MHz": {"HSE06": -0.47, "DD-PBE0": -0.46, "r²SCAN": -0.46, "PBEsol": -0.42}, "η_in_HSE06": 0.09}, {"nucleus": "¹¹B", "count": 6, "place_Å": "0.00 0.00 -3.62", "from_the_nearest_atom_with_the_most_spin_Å": 3.62, "neighbours": "4 N at 1.56 Å", "spin_on_each_atom": {"HSE06": 0.0, "DD-PBE0": 0.0, "r²SCAN": 0.0, "PBEsol": 0.001}, "isotropic_a_MHz": {"HSE06": 0.02, "DD-PBE0": 0.02, "r²SCAN": 0.02, "PBEsol": 0.03}, "core's_part_of_a_in_HSE06_MHz": 0.0, "axial_b_MHz": {"HSE06": 0.55, "DD-PBE0": 0.55, "r²SCAN": 0.54, "PBEsol": 0.53}, "principal_values_in_HSE06_MHz": [1.12, -0.54, -0.53], "axis_of_b_in_HSE06": "0.00 0.00 1.00", "quadrupole_coupling_eQVzz/h_MHz": {"HSE06": -0.04, "DD-PBE0": -0.04, "r²SCAN": -0.05, "PBEsol": -0.05}}, {"nucleus": "¹⁴N", "count": 12, "place_Å": "-0.91 -0.90 -2.72", "from_the_nearest_atom_with_the_most_spin_Å": 3.01, "neighbours": "4 B at 1.56 to 1.58 Å", "spin_on_each_atom": {"HSE06": 0.003, "DD-PBE0": 0.004, "r²SCAN": 0.004, "PBEsol": 0.005}, "spin_in_its_sphere_in_HSE06": {"p": 0.002}, "isotropic_a_MHz": {"HSE06": 0.17, "DD-PBE0": 0.18, "r²SCAN": 0.24, "PBEsol": 0.32}, "core's_part_of_a_in_HSE06_MHz": -0.03, "axial_b_MHz": {"HSE06": 0.21, "DD-PBE0": 0.21, "r²SCAN": 0.22, "PBEsol": 0.2}, "principal_values_in_HSE06_MHz": [0.6, -0.08, -0.01], "axis_of_b_in_HSE06": "0.28 0.20 0.94", "quadrupole_coupling_eQVzz/h_MHz": {"HSE06": 0.26, "DD-PBE0": 0.26, "r²SCAN": 0.27, "PBEsol": 0.27}, "η_in_HSE06": 0.56}, {"nucleus": "¹¹B", "count": 12, "place_Å": "-1.82 -1.82 3.62", "from_the_nearest_atom_with_the_most_spin_Å": 4.44, "neighbours": "4 N at 1.55 to 1.57 Å", "spin_on_each_atom": {"HSE06": 0.0, "DD-PBE0": 0.0, "r²SCAN": 0.0, "PBEsol": 0.0}, "isotropic_a_MHz": {"HSE06": 0.02, "DD-PBE0": 0.02, "r²SCAN": 0.03, "PBEsol": 0.03}, "core's_part_of_a_in_HSE06_MHz": 0.0, "axial_b_MHz": {"HSE06": 0.28, "DD-PBE0": 0.28, "r²SCAN": 0.28, "PBEsol": 0.28}, "principal_values_in_HSE06_MHz": [0.58, -0.28, -0.23], "axis_of_b_in_HSE06": "-0.36 -0.35 0.87", "quadrupole_coupling_eQVzz/h_MHz": {"HSE06": -0.09, "DD-PBE0": -0.09, "r²SCAN": -0.1, "PBEsol": -0.09}}], "agreement_between_methods": {"about": "Each is against HSE06. The overlap is 1 − Σ|s − s′|/Σ(|s| + |s′|) over all atoms, and is 1 where their spins are the same. The counts and the mean are over the shells above that have a principal value of 5 MHz or more in HSE06, and the mean is of the changes' sizes, in the principal value whose axis lies nearest to that of HSE06's largest. DD-PBE0 has nearly HSE06's share of exact exchange in this host, so their agreement is little test.", "DD-PBE0": {"overlap_of_the_atoms'_spins": 0.99, "shells_with_the_same_sign_of_a": "2 of 2", "same_strongest_shell": true, "mean_change_in_the_largest_principal_value_percent": 0}, "r²SCAN": {"overlap_of_the_atoms'_spins": 0.97, "shells_with_the_same_sign_of_a": "2 of 2", "same_strongest_shell": true, "mean_change_in_the_largest_principal_value_percent": 18}, "PBEsol": {"overlap_of_the_atoms'_spins": 0.93, "shells_with_the_same_sign_of_a": "2 of 2", "same_strongest_shell": true, "mean_change_in_the_largest_principal_value_percent": 11}}, "host_crystal": {"space_group": "F-43m", "primitive_cell_Å": ["1.8049 -1.8049 0.0000", "-1.8049 0.0000 -1.8049", "1.8049 1.8049 0.0000"], "supercell_matrix": [[-3, 0, 3], [-3, 0, -3], [-3, -6, -3]], "nearest_image_Å": 10.8}, "run_times": ["a rough start in PBEsol or PBEsol+U, an HSE06 relaxation, and the couplings in HSE06 and then in the three other methods, in VASP (216 atoms): 1,802 s on 16 vCPUs (Intel Xeon).", "a rough start in PBEsol or PBEsol+U and an HSE06 relaxation of the other state, in VASP (216 atoms): 1,642 s on 16 vCPUs (AMD EPYC)."]}